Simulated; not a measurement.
{"step": "CH3OH* → CH2OH* + H*", "covered_by": "Me-amd*, 5 in the cell, or 3.1 a nm²", "abbreviations": {"Me-amd": "N,N'-dimethylacetamidinate, C4H9N2"}, "face": "Ru(0001)", "about": "Part of a network of reactions for the thermal atomic layer deposition of Ru on itself. The slab was cut from the crystal at rev-vdW-DF2's lattice (a = 2.711, c = 4.276 Å), and is 6.4 Å thick, with its lowest 50% of atoms held. In rev-vdW-DF2's tests of this slab with Cl, CO and an adatom, a finer k-mesh than the energies' moved an energy of adsorption by up to 0.01 eV (0.5%), a wider cell (where the site was the same) by 0.01 eV (0.6%), and more held layers by 0.07 eV (3.3%), where the percentages are of those energies' mean size.", "method": "Plane-wave PAW DFT in our DFT code. rev-vdW-DF2 made the structures and vibrations, from starts that learned potentials proposed, and r²SCAN+rVV10, optB88-vdW and RPBE are single points on those structures. optB88-vdW is close kin to rev-vdW-DF2, so their agreement shows little. RPBE has no dispersion, so it binds large fragments too weakly, to the slab and to each other. A star marks what is adsorbed. Energies are electronic, with no zero-point energy unless they say so. PET-MAD ran with D3 dispersion. The slab is Ru100, with its lowest 50 atoms held, in a cell of 1.59 nm² by 25 Å, with a dipole correction. Its k-mesh is 2×2 shifted for structures and 3×3 shifted for energies, which are extrapolated from a Gaussian smearing of 0.2 eV. Each energy had a search for lower electronic states. rev-vdW-DF2's also tested for a magnet, and the other methods have spin only where it found one. In a bond or a structure the slab's atoms are marked (s) and the layer's (l), and z is from the slab's highest atom under the layer alone. Atoms count as bonded within 1.22 times the sum of their covalent radii plus 0.1 Å, and hollows of different stacking aren't told apart. Wavenumbers are with the slab held still, so by the reduced mass the stretch of a bond to one of its atoms is too low, by up to about half where that atom is much the lighter. The layer is held still too, so the stretch of a heavy atom's bond to one of its light atoms can be several times too low. The layer's copies are spectators, and whatever the equation names is added to them. Every structure has that same count, which stay whole on the slab but are arranged anew, and its energy is taken against the layer alone, as its own search arranged it, which needn't be the lowest way. What is added can squeeze the spectators into the rest of a small cell, which can cost more than on a wide face at this coverage. Only a metal atom that is added, bare or in a complex, may bond to spectators, and not if one of its ligands is their like. Any other bond to one counts as another species, and so as another step. Whether such a layer would form, or last at a process's temperature, isn't tested here. Each reactant and product is at its lowest found, in a cell of its own with the whole layer.", "the_layer_alone_in_rev-vdW-DF2": {"copies_by_their_bonds": {"N to 1 Ru (×2)": 3, "N to 1 Ru; N to 2 Ru": 2}}, "search": "The learned potential PET-MAD began 18 scans and 40 guesses with the bonds half made, tried tops in 112 further arrangements of the spectators, and refined the lowest. DFT tried 3 of its lowest paths, and a lower one may exist. Moves between sites, of the spectators too, are taken to be faster than the step.", "known_errors": ["Against 15 barriers of small molecules on Ru, Rh, Ir and NiAl, derived from measurements (three are those of functionals that match molecular beams, one of them RPBE), the mean absolute error was 0.41 eV (46% of the mean size) in rev-vdW-DF2, 0.50 (55%) in r²SCAN+rVV10, 0.35 (39%) in optB88-vdW and 0.16 (18%) in RPBE. On average rev-vdW-DF2 put the 7 from the gas 0.56 eV (77%) too low, the 5 splittings on the surface 0.29 eV (31%) too low and the 3 recombinations 0.28 eV (22%) too high. In rev-vdW-DF2, 29 differences between them of over 0.2 eV (0.87 on average) were 58% off, and 86% had the right sign. So rev-vdW-DF2 missed our pass mark (0.2 eV and 25%, with differences under 50% off and 85% right in sign). RPBE met it. Trends between faces are barely tested. No measured case had a halogen, a precursor or a large ligand, or was on Mo or a silicide.", "That check is of clean faces. Among spectators only two values were checked, water's binding among O on Ru and CO's barrier to burning among O on Rh (with 0.44 of a layer, against the measured 0.5), and the mean absolute error was 0.18 eV (20% of the mean size) in rev-vdW-DF2, 0.33 (37%) in r²SCAN+rVV10, 0.18 (21%) in optB88-vdW and 0.27 (30%) in RPBE. These are too few for a pass.", "A lower arrangement may exist. A fragment that is no step's reactant has seldom had such a start.", "Of 161 random states and tops on covered faces, a search twice as long from another seed found one lower by over 0.1 eV for 29 (18%), by 1.12 eV at most, and only a higher one for 25. It found one for 1 of the 2 that had none.", "In 14 random cases with no spin in the narrower cells, VASP's r²SCAN+rVV10 gave the saddles' heights over their two ends within 0.008 eV of this program's on average (1.0% of their mean size), and 0.04 eV at worst."], "outcome": "The top is a saddle that was converged on DFT's forces, with a negative curvature along its mode. DFT relaxations from its two sides gave the structures before and after it. Those could stop at 0.05 eV/Å, so either may be a shelf and no true minimum.", "top_above_the_reactants_eV": {"covered": {"rev-vdW-DF2": 0.79, "r²SCAN+rVV10": 0.6, "optB88-vdW": 0.92}, "clean": {"rev-vdW-DF2": 0.66, "r²SCAN+rVV10": 0.64, "optB88-vdW": 0.77, "RPBE": 0.88}}, "top_above_the_free_molecule_eV": {"covered": {"rev-vdW-DF2": 0.49, "r²SCAN+rVV10": 0.25, "optB88-vdW": 0.54, "RPBE": 1.95, "range": "1.70 eV, 211% of their mean size (0.29 eV without RPBE)", "signs": "agree"}, "clean": {"rev-vdW-DF2": -0.1, "r²SCAN+rVV10": -0.27, "optB88-vdW": -0.01, "RPBE": 0.76}}, "top_above_the_products_eV": {"covered": {"rev-vdW-DF2": 1.0, "r²SCAN+rVV10": 1.09, "optB88-vdW": 0.92, "RPBE": 0.9, "range": "0.19 eV, 19% of their mean size (0.17 eV without RPBE)"}, "clean": {"rev-vdW-DF2": 0.91, "r²SCAN+rVV10": 0.99, "optB88-vdW": 0.87, "RPBE": 0.81}}, "reaction_energy_eV": {"covered": {"rev-vdW-DF2": -0.21, "r²SCAN+rVV10": -0.5, "optB88-vdW": -0.01, "signs": "differ, but only by RPBE's"}, "clean": {"rev-vdW-DF2": -0.25, "r²SCAN+rVV10": -0.35, "optB88-vdW": -0.1, "RPBE": 0.07}}, "rise_of_the_top_from_the_clean_face_eV": {"rev-vdW-DF2": 0.6, "r²SCAN+rVV10": 0.52, "optB88-vdW": 0.55, "RPBE": 1.19, "range": "0.67 eV, 94% of their mean size (0.08 eV without RPBE)", "signs": "agree"}, "rates": {"about": "By transition-state theory, at kT/h over the highest in free energy of the top and the two sides, with no tunnelling, diffusion or count of equivalent paths. Where two fragments meet, a constant is per site, and is to be multiplied by both coverages. The adsorbate's atoms vibrate harmonically on a rigid slab, with imaginary modes and those under 50 cm⁻¹ raised to that, which understates the entropy of what is loosely bound. They leave out the layer's own vibrations and the entropy of its arrangements.", "°C": [200, 300, 400], "forward": {"rev-vdW-DF2_zero_point_change_to_the_top_eV": -0.12, "rev-vdW-DF2_prefactor_over_the_top_at_300_°C_per_s": "2.1e+10", "log10_rate_constant_per_s": {"rev-vdW-DF2": [3.2, 4.4, 5.3], "r²SCAN+rVV10": [5.2, 6.1, 6.7], "optB88-vdW": [1.8, 3.3, 4.3], "RPBE": [-7.9, -4.7, -2.5], "range": [13.1, 10.8, 9.2], "range_without_RPBE": [3.4, 2.8, 2.4]}}, "backward": {"rev-vdW-DF2_zero_point_change_to_the_top_eV": 0.03, "rev-vdW-DF2_prefactor_over_the_top_at_300_°C_per_s": "1.4e+13", "log10_rate_constant_per_s": {"rev-vdW-DF2": [2.1, 4.1, 5.5], "r²SCAN+rVV10": [1.1, 3.2, 4.8], "optB88-vdW": [2.9, 4.7, 6.0], "RPBE": [3.2, 5.0, 6.2], "range": [2.1, 1.8, 1.4], "range_without_RPBE": [1.8, 1.5, 1.2]}}, "from_the_gas": {"about": "Of an ideal gas that is trapped at every collision, and then either leaves or takes this step, on 15 sites a nm². It assumes a free way to where the path begins, which may be a ready hole in the layer, so the real chance may be orders of magnitude lower.", "collisions_per_site_and_s_at_10_Pa": [14000.0, 13000.0, 12000.0], "log10_chance_per_collision_if_the_way_in_is_free": {"rev-vdW-DF2": [-9.4, -8.6, -7.9], "r²SCAN+rVV10": [-6.8, -6.4, -6.1], "optB88-vdW": [-9.9, -9.0, -8.3], "RPBE": [-24.9, -21.4, -18.8], "range": [18.1, 15.0, 12.7], "range_without_RPBE": [3.1, 2.6, 2.2]}}}, "in_rev-vdW-DF2": {"apart": {"CH3OH*": "it lies clear of the slab", "CH2OH*": "C to 2 Ru; H to 1 Ru; O to 1 Ru", "H*": "H to 3 Ru"}, "along_the_path": {"before": {"eV_against_the_top_on_the_structures_mesh": -0.64, "parting_C1–H4_Å": 1.11, "bonded": "no bond to the slab"}, "top": {"eV_against_the_top_on_the_structures_mesh": 0.0, "parting_C1–H4_Å": 1.44, "bonded": "C to 1 Ru; H to 1 Ru; O to 1 Ru"}, "after": {"eV_against_the_top_on_the_structures_mesh": -0.81, "parting_C1–H4_Å": 2.59, "bonded": "C to 1 Ru; H to 3 Ru; O to 1 Ru"}}, "at_the_top": {"bonds_to_the_slab_Å": {"C1–Ru(s)": [2.29], "H4–Ru(s)": [1.65], "O5–Ru(s)": [2.3]}, "own_bonds_Å": {"C1–H2": 1.09, "C1–H3": 1.11, "C1–O5": 1.46, "O5–H6": 1.0}, "bader_charge_e": -0.14, "bader_charges_e": {"C1": 0.29, "H2": 0.03, "H3": -0.0, "H4": 0.01, "O5": -1.04, "H6": 0.57}, "work_function_eV": {"the_layer_alone": 2.63, "with_it": 2.53}, "wavenumbers_cm-1": "803i 174 237 279 286 318 619 762 815 860 1132 1231 1350 1390 1995 2855 3024 3064", "to_the_nearest_spectators_Å": ["H6–N(l) 1.77", "H2–H(l) 2.17", "C1–H(l) 2.67"], "structure_Å": "C1 0.00 0.00 2.17; H2 0.94 -0.54 2.31; H3 -0.18 0.61 3.08; H4 0.27 1.26 1.54; O5 -1.07 -0.99 2.14; H6 -1.89 -0.40 2.13; Ru(s) 0.05 0.72 0.00; Ru(s) -1.35 -1.58 -0.07; N(l) -2.90 1.05 2.11; H(l) 2.95 -1.11 2.93; H(l) 1.97 1.52 3.14"}}, "notes": ["CH3OH* is bound differently on the clean face (O to 1 Ru), so the two faces' values are of unlike states.", "Some of the clean face's values are from a cell of another width.", "In RPBE the reactant lies above the free molecule at this structure, so barriers and rates from that state mean little there."], "run_times": ["a search for a fragment's layers with the learned potential PET-MAD (220 atoms): 5,787 s on 16 vCPUs (AMD EPYC).", "anneals by molecular dynamics, and relaxations with a learned potential, and not DFT (175 atoms): 136 s on one shared H100.", "relaxations with a learned potential, and not DFT (175 atoms): 3 s on one shared H100.", "rev-vdW-DF2 relaxation of a slab in our DFT code, 4 runs (175 atoms): 212 to 501 s each on 16 vCPUs (AMD EPYC).", "rev-vdW-DF2 single point on a slab in our DFT code, with a search for lower electronic states, 3 runs (175 to 181 atoms): 58 to 2,566 s each on 16 vCPUs (AMD EPYC, Intel Xeon).", "a search for a fragment's poses with the learned potential PET-MAD (106 atoms): 218 s on 16 vCPUs (AMD EPYC).", "a search for a step's saddles with the learned potential PET-MAD, 2 runs (106 to 181 atoms): 1,890 to 5,354 s each on 16 vCPUs (AMD EPYC).", "a search for a fragment's poses among spectators with the learned potential PET-MAD (181 atoms): 1,064 s on 16 vCPUs (AMD EPYC).", "rev-vdW-DF2 search for a saddle and its ends in our DFT code, with the learned potential PET-MAD choosing the steps (181 atoms): 2,177 s on 16 vCPUs (AMD EPYC).", "r²SCAN+rVV10 single point on a slab in our DFT code, with a search for lower electronic states, 2 runs (175 to 181 atoms): 311 to 702 s each on 16 vCPUs (AMD EPYC, Intel Xeon).", "optB88-vdW single point on a slab in our DFT code, with a search for lower electronic states, 2 runs (175 to 181 atoms): 117 to 131 s each on 16 vCPUs (AMD EPYC).", "RPBE single point on a slab in our DFT code, with a search for lower electronic states, 2 runs (175 to 181 atoms): 86 to 106 s each on 16 vCPUs (AMD EPYC).", "rev-vdW-DF2 force constants of an adsorbate by finite differences in our DFT code (181 atoms): 1,569 s on 16 vCPUs (AMD EPYC)."]}